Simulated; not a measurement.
{"formula": "SrSbS2F", "space_group": "P-1", "property": "one free layer's structure and bands, and the energy to peel it off the crystal", "method": {"name": "r²SCAN+rVV10, with HSE06 for the gap that is marked so", "program": "dft", "known_error": "In our tests its exfoliation energies lay within the wide scatter of measurements for three crystals and 35% under the one measurement for a fourth, the gaps of 11 monolayers were on average a fifth narrower than tunnelling spectra give on a substrate (which itself narrows them), and the ionisation energies of three dichalcogenides were within 0.15 eV of the usual values on a substrate, so that with the narrow gaps their affinities came out 0.4 to 0.6 eV too large, while wide-gap BN's ionisation energy was 1.5 eV too small. Those tests were all without HSE06."}, "notes": ["X lies along the layer's a, and Y along its b.", "The layer's other figures leave out spin–orbit coupling.", "The layer was relaxed with about 14 Å of vacuum between its images, keeping its symmetry, and wasn't tested for distortions or unstable vibrations. Its cell is converged to about 0.3% by its stress, with any steps made between relaxations in fixed cells.", "The space group and the ground state are the bulk crystal's, as are the sizes of the errors in the later notes, though their warnings about the method hold for the layer too.", "The remaining notes are on the crystal's structure and ground state.", "The gap in r²SCAN+rVV10 is typically 20 to 30% too narrow, by our tests."], "caution": "Some of these results are doubtful; see the notes after them.", "values": {"exfoliation_energy_meV_per_Å2": 22.6, "exfoliation_energy_meV_per_atom": 38, "layer_band_gap_eV": 1.89, "layer_gap_is_direct": true, "layer_valence_top_at": "Y", "layer_conduction_bottom_at": "Y", "layer_band_gap_hse06_eV": 2.32, "layer_band_gap_with_spin_orbit_eV": 1.88, "layer_ionisation_energy_eV": 5.81, "layer_electron_affinity_eV": 3.92, "layer_magnetic_order": "none", "layer_thickness_between_outermost_nuclei_Å": 10.1, "layer_strain_when_freed_percent": {"least": -0.3, "greatest": 0.2}, "layer_spacing_in_the_crystal_Å": 13.27, "shortest_contact_between_layers_Å": 3.61}, "structure": {"free_layer": {"layer_group_in_its_standard_setting": "p2_1/b11", "cell": {"a": 5.771, "b": 5.865, "gamma": 90.0}, "columns": ["element", "x", "y", "height_Å"], "atoms": [["Sr", 0.2485, 0.502, -1.409], ["Sr", 0.7485, 0.998, -1.409], ["Sr", 0.2515, 0.002, 1.409], ["Sr", 0.7515, 0.498, 1.409], ["Sb", 0.2806, 0.9716, -4.902], ["Sb", 0.7806, 0.5284, -4.902], ["Sb", 0.2194, 0.4716, 4.902], ["Sb", 0.7194, 0.0284, 4.902], ["S", 0.2157, 0.5549, -5.052], ["S", 0.7157, 0.9451, -5.052], ["S", 0.2487, 0.0042, -2.539], ["S", 0.7487, 0.4958, -2.539], ["S", 0.2513, 0.5042, 2.539], ["S", 0.7513, 0.9958, 2.539], ["S", 0.2843, 0.0549, 5.052], ["S", 0.7843, 0.4451, 5.052], ["F", 0.0, 0.2488, -0.01], ["F", 0.5, 0.2512, -0.01], ["F", 0.0, 0.7512, 0.01], ["F", 0.5, 0.7488, 0.01]], "relaxed_in": "r²SCAN+rVV10"}, "bulk_crystal": {"cell": {"a": 5.785, "b": 5.857, "c": 13.34, "alpha": 85.58, "beta": 86.12, "gamma": 89.84}, "sites": [["Sr", "2i", 0.2318, 0.4792, 0.106], ["Sr", "2i", 0.2682, 0.0162, 0.8939], ["Sb", "2i", 0.2295, 0.9635, 0.3688], ["Sb", "2i", 0.2735, 0.5975, 0.6318], ["S", "2i", 0.1599, 0.3813, 0.3772], ["S", "2i", 0.2186, 0.9615, 0.1909], ["S", "2i", 0.2809, 0.5278, 0.8093], ["S", "2i", 0.335, 0.0203, 0.6291], ["F", "2i", 0.0001, 0.2489, 0.9993], ["F", "2i", 0.5, 0.2516, 0.9992]], "relaxed_in": "r²SCAN+rVV10", "starting_structure": "a calculated one from the Open Quantum Materials Database"}}, "ground_state": {"method": "r²SCAN+rVV10", "program": "dft", "energy_above_hull_meV_per_atom": 0, "magnetic_order": "none"}, "notes_on_the_results": {"notes": ["Where the edges lie is less sure than the gap, since other valleys may come close.", "In HSE06, by the DFT code, at the same positions and without spin–orbit coupling, the layer's gap is 2.32 eV, direct or nearly so. The crystal's gap in HSE06 is 2.06 eV.", "In the DFT code's r²SCAN+rVV10, the layer's gap is 1.88 eV with spin–orbit coupling and 1.89 eV without.", "The shortest contact between the crystal's layers is Sb–S, which may be partly a chemical bond, unlike those in the van der Waals crystals of our tests."]}, "run_times": {"this_property": ["r²SCAN+rVV10 single point, 11 runs (20 atoms): from 8 s to 12 s (both of those: 32 k-points) on 16 vCPUs (AMD EPYC), summing to 1.7 min.", "r²SCAN+rVV10 single point, 2 runs (20 atoms, cell with vacuum): 21 s (12 k-points) and 32 s (16 k-points) on 4 vCPUs (AMD EPYC).", "r²SCAN+rVV10 relaxation in a fixed cell, 5 runs (20 atoms, 16 k-points, cell with vacuum): from 14 s (5 steps) to 16 s (4 steps) on 16 vCPUs (AMD EPYC), summing to 77 s.", "r²SCAN+rVV10 single point with band energies, 4 runs (20 atoms, 16 k-points, cell with vacuum): from 15 s (bands at 23 k-points) to 21 s (bands at 41 k-points) on 16 vCPUs (AMD EPYC), summing to 70 s.", "HSE06 single point with band energies, 2 runs (20 atoms): 32 s (24 k-points, bands at 3 k-points) and 33 s (12 k-points, bands at 4 k-points, cell with vacuum) on 32 vCPUs (AMD EPYC).", "r²SCAN+rVV10+SOC single point with band energies (20 atoms, 12 k-points, bands at 14 k-points, cell with vacuum): 33 s on 16 vCPUs (AMD EPYC).", "Together these used 1.9 vCPU-hours."]}}